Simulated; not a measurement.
{"formula": "CsCeCdSe3", "space_group": "Cmcm", "property": "relaxed structure and ground state", "method": {"name": "BEEF-vdW", "program": "VASP 6.6.1", "in_general": "The crystal is relaxed with density functional theory in VASP, a plane-wave PAW code, using BEEF-vdW, a nonlocal van der Waals functional that was trained on molecules, solids and surfaces, with spin. DFT starts from a learned potential's guess (PET-MAD or PET-OMat) where that lies near the starting structure, and from the starting structure too where the guess goes far. A few collinear magnetic orders are tried wherever a moment survives, and the relaxation keeps the starting symmetry unless such an order lowers it. All this is at 0 K, for perfectly ordered crystals, without zero-point energy, spin–orbit coupling or a Hubbard U. VASP gives the energies, forces and stresses, and our own optimiser moves the atoms and the cell, with the stress corrected for the finite cutoff."}, "notes": ["Ce's 4f electrons are in the valence. Functionals often place such levels poorly, and we haven't tested BEEF-vdW on them."], "caution": "Some of these results are doubtful; see the notes after them.", "structure": {"cell": {"a": 4.484, "b": 16.349, "c": 11.631}, "sites": [["Cs", "4c", 0, 0.2567, 0.25], ["Ce", "4a", 0, 0, 0], ["Cd", "4c", 0, 0.5383, 0.25], ["Se", "4c", 0, 0.9397, 0.25], ["Se", "8f", 0, 0.3805, 0.5527]], "relaxed_in": "BEEF-vdW", "starting_structure": "a measured one from the Crystallography Open Database", "before_relaxation": {"space_group": "Cmcm", "cell": {"a": 4.388, "b": 15.758, "c": 11.424}, "sites": [["Cs", "4c", 0, 0.2578, 0.25], ["Ce", "4a", 0, 0, 0], ["Cd", "4c", 0, 0.5401, 0.25], ["Se", "4c", 0, 0.9396, 0.25], ["Se", "8f", 0, 0.3764, 0.5535]]}}, "values": {"volume_Å3_per_atom": 35.53, "density_g_per_cm3": 4.85, "formation_energy_eV_per_atom": -1.422, "band_gap_eV": 0.51, "least_direct_gap_eV": 0.51, "magnetic_order": "antiferromagnetic", "net_spin_moment_μB_per_formula_unit": 0.0, "largest_atomic_spin_moment_μB": 1.03}, "measured": ["Measured at 153 K: a = 4.388 Å, b = 15.758 Å and c = 11.424 Å (Mitchell et al., Inorganic Chemistry, 2003; COD 4313789). The relaxed volume is 7.9% larger. In the measured cell, the relaxed fractional coordinates put every atom within 0.07 Å of its measured place."], "notes_on_the_results": {"notes": ["Relaxed CsCeCdSe₃: space group Cmcm, 12 atoms in the primitive cell, 35.53 Å³ per atom, 4.85 g/cm³", "Neighbours: Cs has 8 Se (2 at 3.74, 4 at 3.91 and 2 at 4.06 Å). Ce has 6 Se (4 at 3.04 and 2 at 3.07 Å) [CeSe₆ octahedron, angles 85 to 95°]. Cd has 4 Se (2 at 2.65 and 2 at 2.76 Å) [CdSe₄ tetrahedron, angles 107 to 120°]. Se1 has 2 Cd at 2.76 Å (109° apart), 2 Ce at 3.07 Å and 2 Cs at 3.74 Å. Se2 has 1 Cd at 2.65 Å, 2 Ce at 3.04 Å and 3 Cs (2 at 3.91 and 1 at 4.06 Å). The shortest Ce–Cd distance is 3.72 Å.", "Formation energy: −1.422 eV per atom, from bcc Cs (space group Im-3m), fcc Ce (space group Fm-3m), hcp Cd (space group P6_3/mmc) and trigonal Se (space group P3_121).", "Magnetism: undecided, since the lowest states are too close to rank with confidence. One has a net moment of 1.0 μB per formula unit, and the results here are for another, which is antiferromagnetic, with no net moment. Spins are parallel out to 4.48 Å, and opposed in all of the Ce–Ce pairs at 5.82 Å and in all at 7.34 Å. The spins form alternating (001) layers, 5.8 Å apart. The pairs that Se bridges at over 140° are Ce–Se–Ce at 5.82 Å (143°), all opposed. The moments within atomic spheres, whose radii are about 0.4 of each atom's shortest bond and so grow with it, are Ce ±1.03 μB.", "This is the lowest state found from ten collinear starts. On the structure relaxed from parallel spins, rougher runs with fewer k-points give the states these energies in meV per Ce, by the share of Ce–Ce pairs that are opposed: all at 4.48 Å, all at 5.82 Å and half at 8.48 Å, −224; all at 4.48 Å, half at 5.82 Å and half at 8.48 Å, −224; all at 4.48 Å, none at 5.82 Å and half at 8.48 Å, −224; none at 4.48 Å, all at 5.82 Å and all at 8.48 Å, −224; this order (none at 4.48 Å, all at 5.82 Å and none at 8.48 Å), −224; parallel, 0. With each relaxed and with the full k-points, this state lies 0.4 meV per Ce below parallel spins. The order that is lowest in the list has no final run to set against this one, so the pattern of the opposed spins is in doubt. The list leaves out further states, from −224 up. In the list, the state at 0 is a metal.", "The list's differences are far larger than the final runs', so its states probably have other fillings of the orbitals, and those differences aren't couplings of the spins.", "Band gap (BEEF-vdW): 0.51 eV, direct, at the zone-boundary point k = (0.5, 0.5, 0). Here k is in the reciprocal axes of the conventional cell."], "on_the_method": {"caveats": ["The order that is lowest in the list has no final run to set against this one, so the pattern of the opposed spins is in doubt."]}}, "run_times": {"this_calculation": ["VASP, BEEF-vdW single point, 8 runs (12 atoms): from 1.9 min (81 k-points, light settings) to 85 min (80 k-points, spin-polarised, light settings) on 16 vCPUs, summing to 4.6 h.", "VASP, BEEF-vdW single point, 7 runs (24 atoms, 40 k-points, spin-polarised, light settings): 5.5 to 56 min each on 32 vCPUs, summing to 1.9 h.", "The learned potential PET-OMat, finite-difference Hessian to precondition DFT's relaxation, 4 runs (12 atoms): 10 to 14 s each on 4 vCPUs, summing to 46 s.", "VASP, BEEF-vdW relaxation, 5 runs (12 atoms, spin-polarised): from 15 min (81 k-points, 3 steps) to 2.9 h (120 k-points, 5 steps) on 16 vCPUs, summing to 5.2 h.", "VASP, BEEF-vdW single point with band energies (12 atoms, 81 k-points, bands at 162 k-points, spin-polarised): 24 min on 16 vCPUs (AMD EPYC).", "Together these used 224 vCPU-hours."]}}